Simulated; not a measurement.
{"formula": "Re3B", "space_group": "Cmcm", "property": "relaxed structure and ground state", "method": {"name": "RPBE", "program": "dft", "in_general": "The crystal is relaxed with density functional theory in a plane-wave PAW code, using RPBE, a GGA functional, with spin. DFT starts from a learned potential's guess (PET-MAD or PET-OMat) where that lies near the starting structure, and from the starting structure too where the guess goes far. A few collinear magnetic orders are tried wherever a moment survives, and the relaxation keeps the starting symmetry unless such an order lowers it. All this is at 0 K, for perfectly ordered crystals, without zero-point energy, spin–orbit coupling, a Hubbard U or long-range dispersion forces.", "caveats": ["This is the usual orthorhombic Re₃B. A monoclinic form has been made under high pressure, of which we have no coordinates."]}, "structure": {"cell": {"a": 2.916, "b": 9.43, "c": 7.362}, "sites": [["Re", "4c", 0, 0.076, 0.25], ["Re", "8f", 0, 0.3669, 0.0653], ["B", "4c", 0, 0.7547, 0.25]], "relaxed_in": "RPBE", "starting_structure": "a measured one from the Crystallography Open Database", "before_relaxation": {"space_group": "Cmcm", "cell": {"a": 2.89, "b": 9.313, "c": 7.258}, "sites": [["Re", "4c", 0, 0.0738, 0.25], ["Re", "8f", 0, 0.3655, 0.062], ["B", "4c", 0, 0.756, 0.25]]}}, "values": {"volume_Å3_per_atom": 12.65, "density_g_per_cm3": 18.68, "formation_energy_eV_per_atom": -0.204, "band_gap_eV": 0.0, "magnetic_order": "none"}, "measured": ["Measured at an unlisted temperature: a = 2.890 Å, b = 9.313 Å and c = 7.258 Å (Acta Chemica Scandinavica, 1960; COD 1511311). The relaxed volume is 3.6% larger. In the measured cell, the relaxed fractional coordinates put every atom within 0.03 Å of its measured place."], "notes_on_the_results": {"notes": ["Relaxed Re₃B: space group Cmcm, 8 atoms in the primitive cell, 12.65 Å³ per atom, 18.68 g/cm³", "Neighbours: Re1 has 2 B at 2.23 Å (82° apart) and 12 Re at 2.79 to 3.06 Å. Re2 has 3 B (2 at 2.26 and 1 at 2.59 Å, the nearest two 80° apart) and 11 Re at 2.69 to 3.06 Å. B has 8 Re (2 at 2.23, 4 at 2.26 and 2 at 2.59 Å).", "Formation energy: −0.204 eV per atom, from hcp Re (space group P6_3/mmc) and α-rhombohedral B (space group R-3m).", "Magnetism: no moments. No lower state came from starting with parallel spins.", "Band gap (RPBE): none, so it is a metal. The density of states at the Fermi level, averaged over about 0.1 eV, is 0.58 per eV per atom."]}, "run_times": {"this_calculation": ["RPBE single point, 5 runs (8 atoms): from 7 s (324 k-points, light settings) to 14 s (864 k-points) on 4 vCPUs (Intel Xeon), summing to 47 s.", "RPBE relaxation (8 atoms, 432 k-points, 6 steps): 19 s on 4 vCPUs (Intel Xeon).", "RPBE relaxation (8 atoms, 864 k-points, 4 steps): 5 s on 16 vCPUs (AMD EPYC).", "RPBE single point with band energies (8 atoms, 432 k-points, bands at 360 k-points): 17 s on 4 vCPUs (Intel Xeon).", "Together these used 6.9 vCPU-minutes."]}}